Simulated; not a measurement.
{"formula": "GeSb2Te4", "space_group": "R-3m", "property": "barrier to an ion's migration", "of": {"ion": "Ge", "charge": 2, "mechanism": "vacancy", "path": "the easiest"}, "method": {"name": "HSE06 in a supercell, on paths from nudged elastic bands in the learned potential PET-OMat", "program": "The DFT code, with UPET 0.3.1 and ASE 3.30 for the paths", "known_error": "In our tests on 21 barriers of charged defects in insulators, nearly all of them vacancies, HSE06 missed the measured one by 0.16 eV on average and was too low in 17, where r²SCAN missed by 0.13 eV."}, "notes": ["The barrier is the least energy, above the lowest form of one isolated vacancy, at which the hops that were found join into an endless path. The energy to make the vacancy, its binding to other defects, and zero-point motion are left out.", "The potential's own values and the size corrections come from structures that the learned potential PET-OMat relaxed and DFT didn't. The potential was trained on PBE, and has no notion of charge.", "Each energy has its own size correction, for the strain between the defect and its periodic copies, which the potential finds in a cell of 224 atoms. The nearest copies lie hardly farther off in the larger cell, so it shows only part of the strain.", "Within one search, any second potential only recalculates the energies, with no atom moved, and its figures aren't given here.", "The search follows a limited number of forms and hops, and can miss a lower path.", "Fixed settings of the search for hops, unless a run says otherwise: BFGS relaxes the defect's forms to 0.015 eV/Å or for 150 steps, whichever comes first. A band starts with 5 to 9 images between its ends, and has springs of 1 eV/Å² and the improved tangent. FIRE moves it to 0.3 eV/Å or for 25 steps, and then, with its top image climbing and looser limits for the others, to 0.04 eV/Å or for 80 steps. A band that passes a resting place is split there. A top image that hasn't settled is then moved on its own, by BFGS. A hop is given up if its ends relax to other places, if over 0.12 eV/Å is left on its top image, or if an atom jumps over 2.2 Å between images. In a larger cell BFGS relaxes each form and saddle to 0.01 eV/Å or for 110 steps, with a saddle kept from moving along its band. Any band still running 120 minutes into the search is stopped, and so is any relaxation at 180 minutes.", "The values leave out spin–orbit coupling.", "The remaining notes are on the crystal's structure and ground state.", "Without spin–orbit coupling, a narrow gap in r²SCAN+rVV10 of a compound of Sb, Te, Hg or Tl can be too wide as well as too narrow.", "With spin–orbit coupling a gap in r²SCAN+rVV10 is usually too narrow, so it needn't be nearer the real one than the gap without."], "values": {"barrier_eV": 1.57, "path_crosses_the_crystal": "in the ab plane", "hops_calculated_in_DFT": [{"between": "two Ge sites", "length_Å": 4.26, "direction": "along a", "saddle_above_the_lowest_form_eV": 1.57}], "neighbours_of_the_moving_ion": {"at_the_limiting_saddle": "4 Te at 2.72 to 3.15 Å and 1 Sb at 3.35 Å", "nearest_other_atom_there": "Ge at 3.36 Å", "nearest_Te_there_had_they_not_moved": "2.28 to 3.52 Å", "nearest_Te_when_it_is_on_its_lattice_site": "6 at 2.98 Å"}, "size_correction_in_the_barrier_eV": 0.02, "by_the_learned_potential_alone": {"barrier_eV": null, "energies_along_the_limiting_hop_without_size_correction_eV": [0.0, 0.07, 0.14, 0.15, 0.74, 1.2, 0.83, 0.15, 0.15, 0.05, 0.0], "limiting_hop_bows_by_Å": 1.3}}, "structure": {"cell": {"a": 4.26, "c": 41.376}, "sites": [["Ge", "3a", 0, 0, 0], ["Sb", "6c", 0, 0, 0.4224], ["Te", "6c", 0, 0, 0.1302], ["Te", "6c", 0, 0, 0.2928]], "relaxed_in": "r²SCAN+rVV10", "starting_structure": "a calculated one from the Alexandria database"}, "ground_state": {"method": "r²SCAN+rVV10", "program": "dft", "energy_above_hull_meV_per_atom": 8, "magnetic_order": "none"}, "notes_on_the_results": {"notes": ["The supercell has 112 atoms and repeats every 16.9 Å, with the crystal's lattice held. The vacancy is made by removing Ge²⁺, against a uniform background charge, so no polaron goes with it. The lattice is r²SCAN+rVV10's, and HSE06's own could give another barrier. Nothing is added to HSE06 for the dispersion forces that the ground state's method has. PET-MAD was tried first, but didn't reach the saddle of a hop that might decide the barrier. The potential has no notion of charge, so its own energies may be those of another charge.", "For comparison, r²SCAN+rVV10 by the DFT code puts the limiting saddle 1.61 eV above the same form of the vacancy, with the same correction for the cell's size, where HSE06 has 1.57.", "On the vacancy as r²SCAN+rVV10 had relaxed it, HSE06 found forces of 0.09 eV/Å (rms), and took 1 step, which moved atoms by up to 0.03 Å. On the saddle as r²SCAN+rVV10 had relaxed it, HSE06 found forces of 0.09 eV/Å (rms), and took 2 steps, which moved atoms by up to 0.14 Å.", "From the top of the potential's first band for the limiting hop, the steps in the semilocal functional didn't reach a saddle. They ended close to that top, in a resting place 0.23 eV below the saddle in that functional. So the potential ran a new band from there to each end of the hop, and the semilocal functional corrected a hump on each, and kept the higher, from which HSE06 started. The first band's top lies in a dip in the potential too, from which the new bands rise by up to 0.16 eV. So the potential's own barrier isn't given, and its energies along the hop miss those humps. The hop's bow and any size correction are those of the first band.", "HSE06 samples the supercell's whole zone with Γ alone.", "Fixed settings of DFT's correction of a hop: it takes up to 10 quasi-Newton steps, which start from the potential's force constants and move no atom over 0.2 Å. They end once the next is predicted to change the energy by under 0.02 eV, or 0.06 after the last that is allowed, and that change is added. A saddle whose first forces reach 0.15 eV/Å (rms), or whose estimated curvature isn't negative along the mode that the steps follow, is also tested by a step off it, if any step is left. If that mode neither curves downwards nor overlaps the band's direction by 0.3 or more, the point counts as a resting place. The potential then runs a new band, which starts with 7 images between its ends, from there to each end of the hop that lies over 0.5 Å away. On each, DFT corrects the highest hump at which the moving atom lies over 0.5 Å from the resting place, in the same way, and keeps the higher result. HSE06 takes its own such steps after the semilocal functional's, from that one's geometry and force constants wherever it has settled the cell."]}, "run_times": {"this_property": ["HSE06 single point (7 atoms, 49 k-points): 16 s on 16 vCPUs (AMD EPYC).", "HSE06 single point, 5 runs (111 atoms, 1 k-point, charged cell): 7.5 to 12 min each on 32 vCPUs, summing to 50 min.", "r²SCAN+rVV10 single point (7 atoms, 49 k-points): 10 s on 4 vCPUs (AMD EPYC).", "r²SCAN+rVV10 single point, 13 runs (111 atoms, 1 k-point, charged cell): 84 s to 3.6 min each on 16 vCPUs, summing to 31 min.", "The learned potential PET-MAD, relaxations and nudged elastic bands for a vacancy's hops (111 atoms, minima and saddles relaxed again with 223 atoms): 4.1 min on 16 vCPUs (Intel Xeon).", "The learned potential PET-OMat, relaxations and nudged elastic bands for a vacancy's hops (111 atoms, at least 1 path, minima and saddles relaxed again with 223 atoms): 5.1 min on 16 vCPUs (AMD EPYC).", "The learned potential PET-OMat, finite-difference Hessian to precondition DFT's steps, 2 runs (111 atoms): 1.8 to 1.9 min each on 4 vCPUs (AMD EPYC).", "The learned potential PET-OMat, finite-difference Hessian to precondition DFT's steps, 2 runs (111 atoms): 29 to 38 s each on 16 vCPUs (AMD EPYC).", "The learned potential PET-OMat, nudged elastic band from a resting place to one end of its hop, 2 runs (111 atoms): 63 to 71 s each on 16 vCPUs (AMD EPYC).", "Together these used 38 vCPU-hours."]}}